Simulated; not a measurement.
{"material": "Ta₂C on H-terminated diamond(111)", "family": "contacts to diamond", "design": {"semiconductor": "diamond", "face": "(111)", "contact": "Ta2C", "termination": "H"}, "name": "Ta₂C on H-terminated diamond(111)", "semiconductor": "diamond", "semiconductor_face": "(111)", "contact": "Ta2C", "contact_structure": "relaxed from COD 8101059", "contact_space_group": "P-3m1", "spin": "none, so any magnetic order is left out", "terminating_element": "H", "segregated_element": null, "method": "Periodic cells of alternating semiconductor and contact, each with two interfaces and its own orientation of the contact, which takes the strain. The learned potential PET-MAD chose each cell's endings and arrangement. Our DFT code then relaxed all but the semiconductor's middle in r²SCAN (PAW, 480 eV). A barrier joins r²SCAN's Fermi level to the bulk's HSE06 band edges through the electrostatic potential in that middle, with spin–orbit coupling in the valence edge. It and the interface energy are means of the cell's two interfaces. The interface energy is against the bulk semiconductor and the strained contact, whose strain energy is the learned potential's, at the chemical potentials given, which are in the middle of any range that is left free, and against the pure element for any added atoms. That with no reservoir has each cell at the potentials that favour it least, of those that the two crystals allow. A relaxation has settled once its forces are under 0.12 eV/Å and the next step promises under 0.03 eV, or once they are under 0.35 eV/Å and two steps have gained under 0.03 eV.", "check_against_measurements": {"summary": "This method failed its comparison with measurements on such contacts. Against published hole barriers of 38 contacts on bare or terminated diamond, it was 0.62 eV off (root mean square), and 0.31 eV too high on average. The difference between two contacts or terminations was 0.66 eV off, which ties with the 0.67 eV of predicting none. Compounds and interface energies are unchecked. That comparison came before terminated faces were made to keep their order, and a rerun of most of those cases was no better. The calculated gap is 5.30 eV, against a measured 5.47 (as quoted by Baumann and Nemanich, Journal of Applied Physics 83, 2072, 1998). So these values are this method's, and aren't known to be a real contact's.", "properties": {}}, "notes": ["with one cell, the barrier is that of the arrangement found, and another search could give a different one", "every interface is clean and at 0 K; the search lets the outer 3 to 4 Å of each crystal mix, which for a reactive metal can take up most or all of the contact, as that may be only 11 Å thick", "the search is short and can miss the lowest arrangement, and the barriers have no image lowering or band bending", "the k-mesh is shifted to leave out the zone's centre, so states at a band's very edge aren't sampled; a negative barrier means that the Fermi level lies in the band, and its size is rough", "VASP supplied the band edges' small steps from the k-mesh to the true extrema, and the spin–orbit shift", "each face has one terminating atom for each of its outer atoms, and the search favoured arrangements that keep that layer on it under the contact"], "electron_barrier_eV": 3.2, "hole_barrier_eV": 2.1, "hse06_band_gap_eV": 5.3, "interface_energy_J_per_m2": 2.53, "interface_energy_with_no_reservoir_J_per_m2": 2.53, "values_are": "means over the cells", "cells_without_a_result": 0, "barrier_standard_error_eV": 0.14, "barrier_standard_error_is": "from the 0.14 eV by which such a contact's cells usually scatter", "chemical_potentials_against_the_elements_eV": {"C": 0.0, "Ta": -1.1}, "cells": [{"contact_face": "(10-10)", "contact_strains_percent": [1.9, -6.5], "area_angstrom2": 43.9, "formula": "C191H16Ta28", "electron_barrier_eV": 3.2, "hole_barrier_eV": 2.1, "interface_energy_J_per_m2": 2.53, "k_mesh": [6, 4, 1], "largest_force_eV_per_angstrom": 0.329, "relaxation_settled": true, "thickest_mixed_layer_angstrom": 0.0, "contact_atoms": 43, "contact_atoms_over_3.6_angstrom_from_the_semiconductors": 39, "structure_from_the_learned_potential": {"lattice_angstrom": [[5.035, 0.0, 0.0], [0.0, 8.722, 0.0], [-0.629, 0.536, 39.823]], "species": ["Ta", "Ta", "Ta", "Ta", "Ta", "Ta", "C", "C", "C", "Ta", "Ta", "H", "H", "H", "H", "H", "H", "H", "H", "C", "C", "C", "C", "C", "C", "C", "C", "C", "C", "C", "C", "C", "C", "C", "C", "C", "C", "C", "C", "C", "C", "C", "C", "C", "C", "C", "C", "C", "C", "C", "C", "C", "C", "C", "C", "C", "C", "C", "C", "C", "C", "C", "C", "C", "C", "C", "C", "C", "C", "C", "C", "C", "C", "C", "C", "C", "C", "C", "C", "C", "C", "C", "C", "C", "C", "C", "C", "C", "C", "C", "C", "C", "C", "C", "C", "C", "C", "C", "C", "C", "C", "C", "C", "C", "C", "C", "C", "C", "C", "C", "C", "C", "C", "C", "C", "C", "C", "C", "C", "C", "C", "C", "C", "C", "C", "C", "C", "C", "C", "C", "C", "C", "C", "C", "C", "C", "C", "C", "C", "C", "C", "C", "C", "C", "C", "C", "C", "C", "C", "C", "C", "C", "C", "C", "C", "C", "C", "C", "C", "C", "C", "C", "C", "C", "C", "C", "C", "C", "C", "C", "C", "C", "C", "C", "C", "C", "C", "C", "C", "C", "C", "C", "C", "C", "C", "C", "C", "C", "C", "C", "C", "C", "C", "C", "C", "H", "H", "H", "H", "H", "H", "H", "H", "Ta", "Ta", "C", "C", "C", "Ta", "Ta", "Ta", "Ta", "Ta", "Ta", "C", "C", "C", "Ta", "Ta", "Ta", "Ta", "Ta", "Ta", "C", "C", "C", "Ta", "Ta", "Ta", "Ta", "Ta", "Ta", "C", "C", "C"], "cartesian_positions_angstrom": [[2.358, 7.622, -16.319], [2.343, 1.813, -16.263], [2.342, 4.713, -16.262], [4.892, 3.262, -15.298], [4.847, 0.324, -15.3], [4.841, 6.198, -15.296], [1.096, 4.727, -14.441], [1.093, 1.798, -14.435], [1.122, 7.618, -14.353], [2.345, 0.433, -13.77], [2.341, 6.081, -13.75], [3.796, 6.542, -11.616], [1.25, 6.56, -11.612], [5.025, 0.011, -11.602], [2.532, 8.697, -11.607], [2.52, 4.34, -11.612], [1.257, 2.196, -11.604], [5.04, 4.365, -11.61], [3.78, 2.184, -11.605], [5.034, 8.726, -10.499], [5.039, 4.362, -10.508], [1.262, 2.186, -10.501], [3.773, 2.183, -10.499], [3.774, 6.536, -10.496], [2.518, 4.362, -10.5], [1.259, 6.54, -10.491], [2.515, 8.721, -10.468], [2.518, 2.911, -10.016], [1.26, 0.733, -10.015], [5.033, 7.269, -10.023], [5.036, 2.908, -10.017], [1.262, 5.086, -10.014], [3.773, 0.731, -10.013], [3.777, 5.082, -10.021], [2.518, 7.264, -10.019], [2.516, 2.9, -8.471], [1.258, 0.726, -8.468], [5.035, 2.909, -8.471], [5.034, 7.272, -8.472], [3.782, 0.725, -8.465], [1.259, 5.092, -8.469], [3.781, 5.086, -8.472], [2.519, 7.268, -8.47], [1.262, 3.636, -7.962], [3.773, 3.632, -7.964], [5.035, 5.821, -7.958], [2.522, 5.814, -7.958], [2.52, 1.448, -7.96], [0.003, 1.456, -7.958], [1.259, 7.993, -7.956], [3.776, 7.992, -7.956], [3.778, 3.637, -6.423], [1.257, 3.633, -6.418], [5.035, 5.811, -6.414], [2.516, 5.813, -6.417], [5.033, 1.46, -6.419], [2.521, 1.449, -6.417], [1.261, 7.998, -6.411], [3.777, 7.996, -6.413], [1.258, 6.542, -5.908], [3.776, 6.538, -5.908], [2.518, 4.36, -5.91], [5.035, 0.006, -5.909], [2.52, -0.001, -5.902], [1.26, 2.179, -5.909], [0.0, 4.358, -5.905], [3.776, 2.185, -5.906], [3.778, 6.541, -4.367], [2.517, 4.362, -4.367], [1.258, 6.541, -4.365], [2.516, 8.721, -4.365], [5.037, 0.002, -4.367], [3.776, 2.181, -4.366], [5.037, 4.36, -4.366], [1.259, 2.182, -4.366], [3.779, 5.086, -3.857], [1.257, 5.087, -3.855], [-0.0, 7.27, -3.856], [3.776, 0.726, -3.857], [2.519, 7.267, -3.856], [1.259, 0.728, -3.855], [-0.001, 2.908, -3.855], [2.518, 2.907, -3.854], [3.777, 5.088, -2.313], [1.259, 5.088, -2.313], [0.0, 7.268, -2.313], [3.777, 0.727, -2.313], [2.518, 7.268, -2.313], [1.259, 0.727, -2.313], [0.0, 2.907, -2.313], [2.518, 2.907, -2.313], [0.0, 5.814, -1.799], [2.518, 5.814, -1.799], [1.259, 7.995, -1.799], [0.0, 1.454, -1.799], [3.777, 7.995, -1.799], [2.518, 1.454, -1.799], [1.259, 3.634, -1.799], [3.777, 3.634, -1.799], [0.0, 5.814, -0.257], [2.518, 5.814, -0.257], [1.259, 7.995, -0.257], [0.0, 1.454, -0.257], [3.777, 7.995, -0.257], [2.518, 1.454, -0.257], [1.259, 3.634, -0.257], [3.777, 3.634, -0.257], [1.259, 6.541, 0.257], [3.777, 6.541, 0.257], [2.518, 8.722, 0.257], [1.259, 2.18, 0.257], [0.0, 0.0, 0.257], [3.777, 2.18, 0.257], [2.518, 4.361, 0.257], [0.0, 4.361, 0.257], [1.259, 6.541, 1.799], [3.777, 6.541, 1.799], [2.518, 8.722, 1.799], [1.259, 2.18, 1.799], [0.0, 0.0, 1.799], [3.777, 2.18, 1.799], [2.518, 4.361, 1.799], [0.0, 4.361, 1.799], [2.518, 7.268, 2.313], [0.0, 7.268, 2.313], [3.777, 0.727, 2.313], [2.518, 2.907, 2.313], [1.259, 0.727, 2.313], [0.0, 2.907, 2.313], [3.777, 5.088, 2.313], [1.259, 5.088, 2.313], [2.518, 7.269, 3.854], [-0.0, 7.266, 3.858], [3.775, 0.727, 3.855], [2.52, 2.908, 3.856], [1.257, 0.724, 3.855], [-0.0, 2.912, 3.854], [3.776, 5.088, 3.854], [1.257, 5.089, 3.855], [2.515, 1.454, 4.371], [1.261, 3.635, 4.37], [5.035, 1.458, 4.369], [3.776, 7.994, 4.372], [3.777, 3.636, 4.371], [2.518, 5.815, 4.372], [5.033, 5.813, 4.374], [1.259, 7.993, 4.371], [1.261, 3.637, 5.911], [2.518, 1.453, 5.913], [3.779, 3.634, 5.911], [3.777, 7.993, 5.914], [5.034, 1.454, 5.912], [2.519, 5.815, 5.914], [0.002, 5.815, 5.914], [1.259, 7.994, 5.912], [1.259, 2.183, 6.426], [3.779, 6.539, 6.426], [3.776, 2.182, 6.428], [2.521, 4.36, 6.424], [0.002, 4.361, 6.426], [2.517, -0.001, 6.428], [5.036, 0.0, 6.426], [1.26, 6.542, 6.427], [3.777, 2.18, 7.97], [1.26, 2.179, 7.97], [2.52, 4.361, 7.966], [3.778, 6.54, 7.969], [5.035, -0.0, 7.968], [1.261, 6.54, 7.969], [0.002, 4.361, 7.97], [2.517, 0.0, 7.971], [3.778, 5.087, 8.483], [0.001, 2.906, 8.481], [2.518, 2.908, 8.479], [1.257, 0.726, 8.484], [1.263, 5.087, 8.481], [3.777, 0.725, 8.479], [0.003, 7.268, 8.482], [2.519, 7.267, 8.483], [1.262, 5.09, 10.025], [3.78, 5.093, 10.03], [0.002, 2.911, 10.031], [2.511, 2.911, 10.029], [0.008, 7.266, 10.029], [2.516, 7.266, 10.03], [3.774, 0.728, 10.026], [1.255, 0.723, 10.032], [3.774, 3.636, 10.482], [3.778, 7.993, 10.505], [5.034, 1.455, 10.506], [2.514, 1.456, 10.507], [0.005, 5.814, 10.516], [1.258, 3.64, 10.513], [2.519, 5.813, 10.515], [1.262, 7.994, 10.522], [0.009, 5.825, 11.618], [1.264, 3.639, 11.616], [2.517, 5.817, 11.619], [3.769, 3.622, 11.624], [1.257, 7.993, 11.623], [3.78, 7.974, 11.621], [2.496, 1.468, 11.625], [0.012, 1.464, 11.626], [3.981, 0.806, 13.792], [3.961, 3.878, 13.828], [0.156, 2.345, 14.408], [0.183, 8.172, 14.489], [0.178, 5.241, 14.496], [1.477, 0.922, 15.337], [1.464, 3.77, 15.353], [1.422, 6.705, 15.347], [3.976, 8.159, 16.308], [3.968, 5.257, 16.323], [3.959, 2.344, 16.371], [0.271, 0.882, 17.187], [0.262, 3.81, 17.197], [0.286, 6.708, 17.164], [1.583, 8.166, 18.085], [1.566, 2.347, 18.112], [1.575, 5.246, 18.099], [4.051, 0.892, 19.042], [4.043, 3.799, 19.054], [4.065, 6.706, 19.017], [0.318, 2.348, 19.947], [0.324, 5.253, 19.939], [0.334, 8.158, 19.926], [1.638, 0.892, 20.826], [1.62, 3.801, 20.858], [1.642, 6.706, 20.825], [4.105, 2.338, 21.786], [4.107, 5.26, 21.781], [4.122, 8.157, 21.76], [0.365, 3.801, 22.71], [0.386, 6.695, 22.682], [0.386, 0.902, 22.682]]}, "structure_relaxed_in_r2scan": {"lattice_angstrom": [[5.035, 0.0, 0.0], [0.0, 8.722, 0.0], [-0.565, 0.533, 39.923]], "species": ["Ta", "Ta", "Ta", "Ta", "Ta", "Ta", "C", "C", "C", "Ta", "Ta", "H", "H", "H", "H", "H", "H", "H", "H", "C", "C", "C", "C", "C", "C", "C", "C", "C", "C", "C", "C", "C", "C", "C", "C", "C", "C", "C", "C", "C", "C", "C", "C", "C", "C", "C", "C", "C", "C", "C", "C", "C", "C", "C", "C", "C", "C", "C", "C", "C", "C", "C", "C", "C", "C", "C", "C", "C", "C", "C", "C", "C", "C", "C", "C", "C", "C", "C", "C", "C", "C", "C", "C", "C", "C", "C", "C", "C", "C", "C", "C", "C", "C", "C", "C", "C", "C", "C", "C", "C", "C", "C", "C", "C", "C", "C", "C", "C", "C", "C", "C", "C", "C", "C", "C", "C", "C", "C", "C", "C", "C", "C", "C", "C", "C", "C", "C", "C", "C", "C", "C", "C", "C", "C", "C", "C", "C", "C", "C", "C", "C", "C", "C", "C", "C", "C", "C", "C", "C", "C", "C", "C", "C", "C", "C", "C", "C", "C", "C", "C", "C", "C", "C", "C", "C", "C", "C", "C", "C", "C", "C", "C", "C", "C", "C", "C", "C", "C", "C", "C", "C", "C", "C", "C", "C", "C", "C", "C", "C", "C", "C", "C", "C", "C", "C", "H", "H", "H", "H", "H", "H", "H", "H", "Ta", "Ta", "C", "C", "C", "Ta", "Ta", "Ta", "Ta", "Ta", "Ta", "C", "C", "C", "Ta", "Ta", "Ta", "Ta", "Ta", "Ta", "C", "C", "C", "Ta", "Ta", "Ta", "Ta", "Ta", "Ta", "C", "C", "C"], "cartesian_positions_angstrom": [[2.365, 7.637, -16.397], [2.341, 1.834, -16.329], [2.338, 4.721, -16.322], [4.918, 3.277, -15.373], [4.867, 0.356, -15.343], [4.86, 6.199, -15.338], [1.106, 4.736, -14.461], [1.109, 1.816, -14.465], [1.136, 7.636, -14.42], [2.395, 0.424, -13.87], [2.388, 6.126, -13.854], [3.79, 6.561, -11.628], [1.26, 6.552, -11.62], [5.034, 0.006, -11.628], [2.519, 8.701, -11.62], [2.511, 4.346, -11.625], [1.254, 2.182, -11.628], [5.041, 4.367, -11.633], [3.782, 2.178, -11.629], [5.035, 8.721, -10.524], [5.033, 4.364, -10.531], [1.258, 2.181, -10.524], [3.777, 2.181, -10.524], [3.772, 6.541, -10.513], [2.517, 4.358, -10.515], [1.264, 6.536, -10.508], [2.521, 8.725, -10.498], [2.518, 2.902, -10.031], [1.259, 0.726, -10.033], [5.036, 7.266, -10.036], [5.035, 2.911, -10.035], [1.257, 5.083, -10.029], [3.779, 0.729, -10.034], [3.774, 5.088, -10.034], [2.518, 7.271, -10.03], [2.518, 2.908, -8.48], [1.259, 0.727, -8.482], [5.035, 2.913, -8.486], [5.036, 7.264, -8.487], [3.78, 0.722, -8.485], [1.261, 5.09, -8.482], [3.776, 5.088, -8.486], [2.518, 7.26, -8.482], [1.259, 3.637, -7.968], [3.776, 3.638, -7.972], [5.034, 5.812, -7.975], [2.52, 5.809, -7.967], [2.523, 1.452, -7.969], [-0.002, 1.459, -7.972], [1.259, 7.991, -7.97], [3.778, 7.989, -7.972], [3.776, 3.632, -6.43], [1.259, 3.636, -6.427], [5.036, 5.816, -6.433], [2.52, 5.81, -6.428], [5.037, 1.454, -6.429], [2.518, 1.456, -6.425], [1.261, 7.992, -6.427], [3.774, 7.996, -6.429], [1.262, 6.537, -5.916], [3.776, 6.54, -5.914], [2.518, 4.358, -5.913], [5.037, -0.001, -5.913], [2.515, 0.002, -5.911], [1.258, 2.184, -5.911], [-0.001, 4.362, -5.919], [3.779, 2.18, -5.91], [3.775, 6.541, -4.373], [2.518, 4.357, -4.371], [1.259, 6.544, -4.375], [2.519, 8.726, -4.369], [5.037, -0.001, -4.372], [3.78, 2.18, -4.369], [5.038, 4.363, -4.378], [1.255, 2.179, -4.37], [3.777, 5.088, -3.855], [1.261, 5.09, -3.855], [-0.002, 7.268, -3.857], [3.782, 0.726, -3.854], [2.518, 7.27, -3.854], [1.256, 0.725, -3.853], [-0.001, 2.912, -3.853], [2.518, 2.902, -3.855], [3.777, 5.088, -2.313], [1.259, 5.088, -2.313], [0.0, 7.268, -2.313], [3.777, 0.727, -2.313], [2.518, 7.268, -2.313], [1.259, 0.727, -2.313], [0.0, 2.907, -2.313], [2.518, 2.907, -2.313], [0.0, 5.814, -1.799], [2.518, 5.814, -1.799], [1.259, 7.995, -1.799], [0.0, 1.454, -1.799], [3.777, 7.995, -1.799], [2.518, 1.454, -1.799], [1.259, 3.634, -1.799], [3.777, 3.634, -1.799], [0.0, 5.814, -0.257], [2.518, 5.814, -0.257], [1.259, 7.995, -0.257], [0.0, 1.454, -0.257], [3.777, 7.995, -0.257], [2.518, 1.454, -0.257], [1.259, 3.634, -0.257], [3.777, 3.634, -0.257], [1.259, 6.541, 0.257], [3.777, 6.541, 0.257], [2.518, 8.722, 0.257], [1.259, 2.18, 0.257], [0.0, 0.0, 0.257], [3.777, 2.18, 0.257], [2.518, 4.361, 0.257], [0.0, 4.361, 0.257], [1.259, 6.541, 1.799], [3.777, 6.541, 1.799], [2.518, 8.722, 1.799], [1.259, 2.18, 1.799], [0.0, 0.0, 1.799], [3.777, 2.18, 1.799], [2.518, 4.361, 1.799], [0.0, 4.361, 1.799], [2.518, 7.268, 2.313], [0.0, 7.268, 2.313], [3.777, 0.727, 2.313], [2.518, 2.907, 2.313], [1.259, 0.727, 2.313], [0.0, 2.907, 2.313], [3.777, 5.088, 2.313], [1.259, 5.088, 2.313], [2.517, 7.27, 3.856], [0.0, 7.274, 3.855], [3.777, 0.73, 3.853], [2.512, 2.904, 3.855], [1.259, 0.731, 3.853], [-0.002, 2.903, 3.856], [3.776, 5.09, 3.859], [1.259, 5.085, 3.857], [2.519, 1.451, 4.371], [1.256, 3.632, 4.375], [5.036, 1.45, 4.369], [3.776, 7.999, 4.366], [3.773, 3.631, 4.366], [2.515, 5.817, 4.373], [5.037, 5.82, 4.37], [1.259, 7.999, 4.37], [1.256, 3.631, 5.918], [2.518, 1.449, 5.911], [3.776, 3.633, 5.909], [3.778, 7.996, 5.907], [5.038, 1.452, 5.907], [2.517, 5.816, 5.915], [-0.001, 5.817, 5.913], [1.26, 7.996, 5.911], [1.26, 2.176, 6.426], [3.776, 6.544, 6.423], [3.779, 2.177, 6.42], [2.517, 4.361, 6.426], [-0.003, 4.363, 6.424], [2.521, -0.004, 6.423], [5.036, 0.0, 6.42], [1.259, 6.543, 6.426], [3.78, 2.176, 7.962], [1.261, 2.175, 7.968], [2.516, 4.361, 7.972], [3.778, 6.544, 7.966], [5.037, -0.003, 7.96], [1.259, 6.543, 7.968], [0.0, 4.364, 7.967], [2.52, -0.005, 7.962], [3.776, 5.091, 8.476], [0.002, 2.907, 8.473], [2.521, 2.902, 8.474], [1.262, 0.72, 8.474], [1.258, 5.091, 8.482], [3.778, 0.721, 8.472], [0.001, 7.269, 8.478], [2.519, 7.266, 8.481], [1.258, 5.083, 10.031], [3.776, 5.096, 10.026], [0.007, 2.909, 10.025], [2.515, 2.909, 10.025], [0.001, 7.269, 10.026], [2.514, 7.267, 10.031], [3.78, 0.73, 10.02], [1.264, 0.725, 10.024], [3.777, 3.638, 10.483], [3.775, 7.999, 10.511], [5.041, 1.453, 10.504], [2.522, 1.454, 10.506], [0.002, 5.816, 10.516], [1.261, 3.633, 10.517], [2.516, 5.813, 10.515], [1.258, 7.997, 10.519], [0.007, 5.82, 11.619], [1.263, 3.634, 11.621], [2.515, 5.807, 11.62], [3.783, 3.611, 11.608], [1.254, 8.002, 11.621], [3.783, 7.984, 11.623], [2.506, 1.464, 11.622], [0.015, 1.466, 11.616], [3.912, 0.849, 13.849], [3.906, 3.869, 13.868], [0.13, 2.358, 14.416], [0.16, 8.177, 14.456], [0.155, 5.259, 14.463], [1.44, 0.918, 15.33], [1.435, 3.797, 15.342], [1.383, 6.717, 15.369], [3.964, 8.162, 16.316], [3.958, 5.276, 16.327], [3.937, 2.356, 16.392], [0.243, 0.895, 17.219], [0.232, 3.819, 17.229], [0.255, 6.718, 17.21], [1.572, 8.176, 18.068], [1.552, 2.357, 18.103], [1.566, 5.259, 18.078], [4.072, 0.9, 19.09], [4.061, 3.813, 19.103], [4.094, 6.718, 19.065], [0.339, 2.357, 19.964], [0.349, 5.264, 19.96], [0.364, 8.17, 19.952], [1.668, 0.906, 20.824], [1.643, 3.811, 20.854], [1.674, 6.714, 20.817], [4.168, 2.352, 21.846], [4.169, 5.269, 21.843], [4.185, 8.171, 21.814], [0.445, 3.812, 22.708], [0.465, 6.708, 22.692], [0.462, 0.91, 22.695]]}}], "run_times": ["structure search with the learned potential PET-MAD, 2 runs (115 to 235 atoms): 692 to 1,952 s each on 16 vCPUs (AMD EPYC).", "r²SCAN relaxation in our DFT code (235 atoms): 603 s on 16 vCPUs (Intel Xeon).", "r²SCAN single point in our DFT code (235 atoms): 855 s on 16 vCPUs (Intel Xeon)."]}